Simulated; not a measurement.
{"formula": "IrO(PO4)", "space_group": "C2/c", "property": "plasma frequency and Fermi velocity", "method": {"name": "r²SCAN", "program": "The DFT code and BoltzTraP2 26.3.1", "known_error": "In our tests on 28 metals, its plasma frequencies missed the measured ones by 13% in the median and were mostly too high, most of all in the magnets Fe and FeSn, at 1.7 and 2.6 times the measured."}, "notes": ["BoltzTraP2 interpolated the bands from 923 irreducible k-points. The sums over the Fermi surface are at 300 K, without spin–orbit coupling. The plasma frequency is Drude's, unscreened. All electrons are taken to have one mean free path λ, which isn't calculated. Correlations that make electrons heavier are left out.", "These are the figures of the magnetic order that is given, and can change much with that order.", "The remaining notes are on the crystal's structure and ground state.", "Without a U, r²SCAN can turn an insulating oxide or halide with moments into a metal.", "The magnetic orders were compared without spin–orbit coupling, which is strong on Ir, and can change which is lowest.", "r²SCAN can give a metal moments that are too large, or that the real one lacks, and can choose the wrong order."], "caution": "The crystal's structure or ground state is in some doubt; see the notes after the results.", "structure": {"cell": {"a": 6.583, "b": 8.065, "c": 7.004, "beta": 115.72}, "sites": [["Ir", "4a", 0, 0, 0], ["P", "4e", 0, 0.3251, 0.25], ["O", "4e", 0, 0.9208, 0.25], ["O", "8f", 0.1084, 0.2187, 0.1364], ["O", "8f", 0.1818, 0.437, 0.4115]], "relaxed_in": "r²SCAN", "starting_structure": "a calculated one from the Alexandria database"}, "values": {"plasma_frequency_eV": 2.78, "rms_fermi_velocity_1e5_m_per_s": 3.98, "resistivity_times_mean_free_path_1e-16_ohm_m2": 27.5, "lowest_plasma_frequency_eV": 1.23, "highest_plasma_frequency_eV": 4.43, "resistivity_times_mean_free_path_along_best_axis_1e-16_ohm_m2": 12.2, "resistivity_times_mean_free_path_along_worst_axis_1e-16_ohm_m2": 84.4, "spin_polarisation_of_current_percent": -19}, "ground_state": {"method": "r²SCAN", "program": "dft", "energy_above_hull_meV_per_atom": 7, "magnetic_order": "ferromagnetic"}, "notes_on_the_results": {"notes": ["The plasma frequency is 4.43 eV along c, 1.45 normal to the bc plane and 1.23 along b, with a root mean square of 2.78.", "The resistivity times λ is 12.2 × 10⁻¹⁶ Ω m² along c, 65.7 normal to the bc plane and 84.4 along b, with a harmonic mean of 27.5.", "The mean plasma frequency is 1.77 eV for the majority spin and 2.15 eV for the minority spin, which add in squares. In these sums the two spins have 0.04 and 0.18 states per eV and atom, with root-mean-square velocities of 5.69 and 3.42 × 10⁵ m/s. With one relaxation time, the current's spin polarisation is 19%, in favour of the minority spin.", "The remaining notes are on the crystal's structure and ground state.", "By the formula's charges, its Ir has four 5d electrons, and in an octahedron spin–orbit coupling usually leaves such an ion with no moment (J = 0). So the real crystal may well have no moments on Ir, and no order of them. In our tests K₂OsBr₆ and Ba₂YIrO₆ kept their moments even with the coupling, though both are really non-magnetic (Warzanowski et al., doi:10.1103/PhysRevB.108.125120, 2023; and Hammerath et al., arXiv:1707.06027, 2017)."]}, "run_times": {"this_property": ["r²SCAN single point with band energies, 6 runs (14 atoms, 588 k-points, spin-polarised): from 31 s (bands at 149 k-points) to 45 s (bands at 461 k-points) on 16 vCPUs (AMD EPYC), summing to 3.8 min.", "BoltzTraP2, band interpolation and Boltzmann transport, 3 runs (14 atoms, 9 bands): from 4 s (355 irreducible k-points) to 8 s (923 irreducible k-points) on 4 vCPUs (AMD EPYC), summing to 17 s.", "Together these used 62 vCPU-minutes."]}}